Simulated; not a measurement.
{"formula": "ZnTiO3", "space_group": "R3c", "property": "point defect", "of": {"defect": "interstitial Ti"}, "method": {"name": "HSE06 supercell at one k-point, with the atoms held where r²SCAN left them after a search in PBEsol, and corrected for its size", "program": "VASP 6.6.1, with our DFT code for the band gap and the permittivities, and pydefect 0.10.1 for the correction", "known_error": "This sort of defect wasn't checked systematically, but donors' levels deeper than 0.1 eV were 0.3 eV from measured ones on average, and anion vacancies' 0.5 eV."}, "notes": ["Charges from +4 to +2 were calculated, in a supercell of 80 atoms whose images lie 10.2 Å apart. There, at one mean-value k-point, away from Γ, VASP relaxed eight defect structures with PBEsol, and then, with r²SCAN, the best at each charge that the defect held. A relaxation stops, often at its first step in the second functional, once it is predicted to gain under 4 meV more in the first or 8 meV in the second, and that gain is counted. One that runs out of steps may have up to 50 meV left. The size correction (after Kumagai and Oba) uses a static permittivity of 28 to 37 by axis.", "Where Ti has a partly filled d or f shell, its levels are less sure, since its structures and spins are r²SCAN's, and a hybrid too can misplace such a shell.", "Each charge's spin was chosen in PBEsol, at a k-point that splits degenerate levels, so a higher one may be the true one. Only its likeliest places were calculated, so a lower one may have been missed. Only the nearest neighbours are listed, so longer bonds may be left out.", "In such a compound of Ti, HSE06's gap may be too wide as well as too narrow, and the levels' depths err with it.", "The remaining notes are on the crystal's structure and ground state.", "A real form can lie above another if it is made at high pressure or temperature. DFT can also misrank two forms, as r²SCAN puts rutile above anatase, and hcp Co above bcc.", "In a wide-gap oxide of Ti, V, Nb, Ta, Mo or W, the gap in r²SCAN is typically 0 to 15% below the measured edge of absorption, by our tests."], "caution": "Some of these results are doubtful; see the notes after them.", "values": {"host_band_gap_eV": 4.57, "stable_charges": null, "transition_levels": [{"charges": "+4/+3", "above_valence_band_eV": 2.86, "below_conduction_band_eV": 1.71}, {"charges": "+3/+2", "above_valence_band_eV": 3.35, "below_conduction_band_eV": 1.22}, {"charges": "+2/+1", "above_valence_band_eV": null, "below_conduction_band_eV": null}, {"charges": "+1/0", "above_valence_band_eV": null, "below_conduction_band_eV": null}]}, "structure": {"cell": {"a": 5.083, "c": 13.752}, "sites": [["Zn", "6a", 0, 0, 0], ["Ti", "6a", 0, 0, 0.2204], ["O", "18b", 0.0429, 0.3434, 0.2829]], "relaxed_in": "r²SCAN", "starting_structure": "a calculated one from the Materials Project"}, "ground_state": {"method": "r²SCAN", "program": "our DFT code", "energy_above_hull_meV_per_atom": 35, "magnetic_order": "none"}, "notes_on_the_results": {"notes": ["VASP then ran HSE06 on three of the defect's structures and on the perfect cell, with the atoms held. Those are the states that were stable in r²SCAN or might become so, and the hybrid hasn't tested any other charge. The valence-band top is the perfect cell's highest level, moved by r²SCAN's step from its k-point to the true top, and the gap of 4.6 eV is HSE06's by our DFT code.", "As the Fermi level rises through the gap, the defect's charge seems to go from +4 to +3, then +2, then +1, then 0. (+4/+3) lies 2.86 eV above the valence-band top and 1.71 eV below the conduction-band bottom. (+3/+2) lies 3.35 eV above the valence-band top and 1.22 eV below the conduction-band bottom. (+2/+1) isn't settled: at a charge of +1, its electron might trap itself in so polar a crystal, and no distortion that would trap it was calculated. (+1/0) isn't settled: at a charge of +1, its electron might trap itself in so polar a crystal, and no distortion that would trap it was calculated. It isn't known whether the defect can turn negative.", "Counting from the valence-band top, the study from r²SCAN's energies, in the same gap, has (+4/+3) at 2.92 eV; (+3/+2) at 3.32 eV; (+2/+1) not settled; (+1/0) not settled. Not all of that study's levels are settled.", "At a charge of +4, it has 6 O at 1.91 to 2.02 Å. At a charge of +3, with one unpaired electron and 90% of the atoms' spin on two Ti, it has 6 O at 1.95 to 2.06 Å. At a charge of +2, it has 6 O at 1.97 to 2.10 Å and 1 Ti at 2.33 Å.", "The remaining notes are on the crystal's structure and ground state.", "Another structure of this formula, one from the Materials Project in space group R-3, lies 26 meV per atom below the crystal."]}, "run_times": {"this_property": ["Our DFT code, r²SCAN single point (10 atoms, 108 k-points): 6 s on 4 vCPUs (Intel Xeon 6975P-C).", "Our DFT code, HSE06 single point with band energies (10 atoms, 4×4×4 k-mesh, bands at 2 k-points): 19 s on 16 vCPUs (AMD EPYC).", "Our DFT code, r²SCAN single point with band energies (10 atoms, 6×6×6 k-mesh, bands at 4 k-points): 11 s on 4 vCPUs (AMD EPYC).", "Our DFT code, r²SCAN DFPT Γ-point phonons, permittivity and Born charges with their ground state (10 atoms, 108 k-points, further k-points of its own for the field's response): 24 s on 4 vCPUs (AMD EPYC 9R45).", "pydefect, finite-size charge corrections, 14 runs: 2 to 3 s each on 4 vCPUs, summing to 30 s.", "Its runs, timed or not, include those on the perfect crystal, and the semilocal search for the defect's structures."]}}